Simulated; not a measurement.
{"material": "amorphous Ga₀.₈Sr₀.₂O₁.₄ on GaN", "family": "amorphous insulators on GaN and silicon carbide", "design": {"channel": "GaN", "host": "Ga", "guest": "Sr", "share": 0.2, "nitrogen": 0}, "what": "one periodic stack of amorphous Ga₀.₈Sr₀.₂O₁.₄ and GaN(0001), with two interfaces", "formula": "Ga160Sr10H18N120O79", "method": "Quenched from the melt with the learned potential PET-MAD, and partly relaxed in r²SCAN with the channel's inner planes held. The barriers use this stack's line-up, HSE06 edges for the channel, and dielectric-dependent PBE0 edges for the vibrating glass. The channel is two mirrored halves, whose backs are capped with hydrogen and face each other across a gap.", "check_against_measurements": {"summary": "Barriers for holes were compared with 18 photoemission values from three groups, mostly of simple oxides on GaN. A change of insulator within one group's values was 0.63 eV off, against 1.03 eV for predicting no change, but among the metal oxides alone it was hardly better than predicting no change. Barriers for electrons failed the same check (1.6 eV off, no better than no change), and oxynitrides, the interface's own dipole and the other properties are unchecked.", "properties": {"barrier for holes": {"bar": "missed, with an error in a change of 0.63 eV, where 0.5 was allowed and predicting no change gives 1.03", "least_change_taken_as_resolved": "0.65 eV"}}, "failed": {"barrier for electrons": "an error in a change of 1.63 eV, against a bar of 0.50 and 1.60 for predicting no change"}}, "known_limit": "Against 12 measured cases on GaN and SiC, ten of this method's conduction edges were within about 0.8 eV, as often high as low. MgO's was about 3 eV too low, and that of an oxide of Al and Ti 1.5 eV too high. So a change in the barrier for electrons between insulators was no better than predicting none.", "caveats": ["By our own rule, a cell is partly crystallised if its cations' strongest Bragg peak is over half a perfect crystal's. Glassy ones have 0.15 to 0.4 of it, and some lie between.", "The hybrid's gaps of these glasses can miss those of real films by about 2 eV either way. Silica's is 9.9 eV against a measured 8.9 (Afanas'ev and Stesmans, 2000), and MgO's barriers on GaN are 2.3 eV for holes and 0.1 for electrons, against a measured 1.2 and 2.8 (Supardan and colleagues, 2019)."], "against_photoemission": "This very pair wasn't compared. In the check's Ga₂O₃ on GaN, the insulator's conduction edge over the channel's valence edge is 0.38 eV below one group's measured value, and the barrier for holes is within 0.1 eV of one group's measured value. This design may miss by another amount.", "quench_ps": 13.8, "partly_crystallised": false, "strongest_bragg_peak_of_the_cations": 0.232, "barriers_ev": {"electrons": 0.3, "holes": 1.703}, "r2scan_gap_at_one_k_point_ev": 2.143, "largest_force_left_ev_angstrom": 0.041, "structure_from_learned_potential": {"lattice_angstrom": [[9.567, 5.524, 0.0], [-9.567, 5.524, 0.0], [0.0, 0.0, 46.888]], "sites_fractional": [["Ga", 0.998, 0.5018, 0.6003], ["Ga", 0.1634, 0.8331, 0.5971], ["Ga", 0.001, 0.0005, 0.6], ["Ga", 0.1642, 0.3348, 0.5984], ["Ga", 0.3285, 0.6688, 0.5992], ["Ga", 0.3323, 0.1675, 0.5977], ["Ga", 0.4998, 0.502, 0.6005], ["Ga", 0.6621, 0.8336, 0.5978], ["Ga", 0.4922, 0.9971, 0.6015], ["Ga", 0.6679, 0.3311, 0.5996], ["Ga", 0.8335, 0.6695, 0.5971], ["Ga", 0.8284, 0.1638, 0.5912], ["N", 0.1613, 0.6634, 0.5841], ["N", 0.3321, 0.0013, 0.5845], ["N", 0.1632, 0.168, 0.5848], ["N", 0.3321, 0.5014, 0.5856], ["N", 0.4963, 0.8353, 0.5852], ["N", 0.5029, 0.3362, 0.5856], ["N", 0.6622, 0.666, 0.5845], ["N", 0.8336, 0.9997, 0.5844], ["N", 0.6608, 0.162, 0.5845], ["N", 0.8326, 0.4994, 0.5854], ["N", 0.9984, 0.8366, 0.5836], ["N", 0.9962, 0.3338, 0.5855], ["Ga", 0.1662, 0.6663, 0.5431], ["Ga", 0.3335, 0.0001, 0.5433], ["Ga", 0.1659, 0.1662, 0.5434], ["Ga", 0.3343, 0.501, 0.5437], ["Ga", 0.4991, 0.834, 0.5437], ["Ga", 0.5006, 0.3344, 0.5438], ["Ga", 0.6654, 0.6658, 0.5433], ["Ga", 0.8339, 0.998, 0.5424], ["Ga", 0.6633, 0.1656, 0.5426], ["Ga", 0.8336, 0.4999, 0.5436], ["Ga", 0.0001, 0.834, 0.5428], ["Ga", 0.0015, 0.3355, 0.5427], ["N", 0.0, 0.5, 0.5294], ["N", 0.1667, 0.8333, 0.5294], ["N", 0.0, 0.0, 0.5294], ["N", 0.1667, 0.3333, 0.5294], ["N", 0.3333, 0.6667, 0.5294], ["N", 0.3333, 0.1667, 0.5294], ["N", 0.5, 0.5, 0.5294], ["N", 0.6667, 0.8333, 0.5294], ["N", 0.5, 0.0, 0.5294], ["N", 0.6667, 0.3333, 0.5294], ["N", 0.8333, 0.6667, 0.5294], ["N", 0.8333, 0.1667, 0.5294], ["Ga", 0.0, 0.5, 0.4876], ["Ga", 0.1667, 0.8333, 0.4876], ["Ga", 0.0, 0.0, 0.4876], ["Ga", 0.1667, 0.3333, 0.4876], ["Ga", 0.3333, 0.6667, 0.4876], ["Ga", 0.3333, 0.1667, 0.4876], ["Ga", 0.5, 0.5, 0.4876], ["Ga", 0.6667, 0.8333, 0.4876], ["Ga", 0.5, 0.0, 0.4876], ["Ga", 0.6667, 0.3333, 0.4876], ["Ga", 0.8333, 0.6667, 0.4876], ["Ga", 0.8333, 0.1667, 0.4876], ["N", 0.1667, 0.6667, 0.474], ["N", 0.3333, 1.0, 0.474], ["N", 0.1667, 0.1667, 0.474], ["N", 0.3333, 0.5, 0.474], ["N", 0.5, 0.8333, 0.474], ["N", 0.5, 0.3333, 0.474], ["N", 0.6667, 0.6667, 0.474], ["N", 0.8333, 1.0, 0.474], ["N", 0.6667, 0.1667, 0.474], ["N", 0.8333, 0.5, 0.474], ["N", 0.0, 0.8333, 0.474], ["N", 1.0, 0.3333, 0.474], ["Ga", 0.1667, 0.6667, 0.4322], ["Ga", 0.3333, 1.0, 0.4322], ["Ga", 0.1667, 0.1667, 0.4322], ["Ga", 0.3333, 0.5, 0.4322], ["Ga", 0.5, 0.8333, 0.4322], ["Ga", 0.5, 0.3333, 0.4322], ["Ga", 0.6667, 0.6667, 0.4322], ["Ga", 0.8333, 1.0, 0.4322], ["Ga", 0.6667, 0.1667, 0.4322], ["Ga", 0.8333, 0.5, 0.4322], ["Ga", 0.0, 0.8333, 0.4322], ["Ga", 1.0, 0.3333, 0.4322], ["N", 0.0, 0.5, 0.4186], ["N", 0.1667, 0.8333, 0.4186], ["N", 0.0, 0.0, 0.4186], ["N", 0.1667, 0.3333, 0.4186], ["N", 0.3333, 0.6667, 0.4186], ["N", 0.3333, 0.1667, 0.4186], ["N", 0.5, 0.5, 0.4186], ["N", 0.6667, 0.8333, 0.4186], ["N", 0.5, 0.0, 0.4186], ["N", 0.6667, 0.3333, 0.4186], ["N", 0.8333, 0.6667, 0.4186], ["N", 0.8333, 0.1667, 0.4186], ["Ga", 0.0, 0.5, 0.3768], ["Ga", 0.1667, 0.8333, 0.3768], ["Ga", 0.0, 0.0, 0.3768], ["Ga", 0.1667, 0.3333, 0.3768], ["Ga", 0.3333, 0.6667, 0.3768], ["Ga", 0.3333, 0.1667, 0.3768], ["Ga", 0.5, 0.5, 0.3768], ["Ga", 0.6667, 0.8333, 0.3768], ["Ga", 0.5, 0.0, 0.3768], ["Ga", 0.6667, 0.3333, 0.3768], ["Ga", 0.8333, 0.6667, 0.3768], ["Ga", 0.8333, 0.1667, 0.3768], ["N", 0.1667, 0.6667, 0.3632], ["N", 0.3333, 1.0, 0.3632], ["N", 0.1667, 0.1667, 0.3632], ["N", 0.3333, 0.5, 0.3632], ["N", 0.5, 0.8333, 0.3632], ["N", 0.5, 0.3333, 0.3632], ["N", 0.6667, 0.6667, 0.3632], ["N", 0.8333, 1.0, 0.3632], ["N", 0.6667, 0.1667, 0.3632], ["N", 0.8333, 0.5, 0.3632], ["N", 0.0, 0.8333, 0.3632], ["N", 1.0, 0.3333, 0.3632], ["H", 0.3333, 1.0, 0.3414], ["H", 0.1667, 0.1667, 0.3414], ["H", 0.3333, 0.5, 0.3414], ["H", 0.5, 0.8333, 0.3414], ["H", 0.6667, 0.6667, 0.3414], ["H", 0.6667, 0.1667, 0.3414], ["H", 0.8333, 0.5, 0.3414], ["H", 0.0, 0.8333, 0.3414], ["H", 1.0, 0.3333, 0.3414], ["Ga", 0.0012, 0.496, 0.9983], ["Ga", 0.1655, 0.829, 0.0027], ["Ga", 0.9963, 0.9952, 0.001], ["Ga", 0.1642, 0.3268, 0.9989], ["Ga", 0.3389, 0.6686, 0.9977], ["Ga", 0.3291, 0.1606, 0.002], ["Ga", 0.5068, 0.4927, 0.9977], ["Ga", 0.6685, 0.8286, 0.0001], ["Ga", 0.5002, 0.9994, 0.0035], ["Ga", 0.669, 0.3283, 0.0018], ["Ga", 0.8353, 0.6633, 0.9988], ["Ga", 0.8316, 0.1596, 0.0015], ["N", 0.1695, 0.6612, 0.0131], ["N", 0.3312, 0.9957, 0.0155], ["N", 0.1631, 0.1638, 0.0146], ["N", 0.3371, 0.4967, 0.0104], ["N", 0.5025, 0.8309, 0.0138], ["N", 0.4998, 0.3279, 0.0137], ["N", 0.6671, 0.66, 0.0129], ["N", 0.8305, 0.9943, 0.015], ["N", 0.6684, 0.1639, 0.0156], ["N", 0.8363, 0.4985, 0.0133], ["N", 0.9973, 0.8288, 0.0142], ["N", 0.0001, 0.3305, 0.0129], ["Ga", 0.1673, 0.6652, 0.0549], ["Ga", 0.3329, 0.9997, 0.0564], ["Ga", 0.1658, 0.1666, 0.0556], ["Ga", 0.3342, 0.4997, 0.0538], ["Ga", 0.5003, 0.8323, 0.0554], ["Ga", 0.5001, 0.3333, 0.0554], ["Ga", 0.6669, 0.6655, 0.0548], ["Ga", 0.8328, 0.9992, 0.0559], ["Ga", 0.6674, 0.1667, 0.0564], ["Ga", 0.8346, 0.5006, 0.055], ["Ga", 0.999, 0.8327, 0.0556], ["Ga", 0.0004, 0.3335, 0.0548], ["N", 0.0, 0.5, 0.069], ["N", 0.1667, 0.8333, 0.069], ["N", 0.0, 0.0, 0.069], ["N", 0.1667, 0.3333, 0.069], ["N", 0.3333, 0.6667, 0.069], ["N", 0.3333, 0.1667, 0.069], ["N", 0.5, 0.5, 0.069], ["N", 0.6667, 0.8333, 0.069], ["N", 0.5, 0.0, 0.069], ["N", 0.6667, 0.3333, 0.069], ["N", 0.8333, 0.6667, 0.069], ["N", 0.8333, 0.1667, 0.069], ["Ga", 0.0, 0.5, 0.1108], ["Ga", 0.1667, 0.8333, 0.1108], ["Ga", 0.0, 0.0, 0.1108], ["Ga", 0.1667, 0.3333, 0.1108], ["Ga", 0.3333, 0.6667, 0.1108], ["Ga", 0.3333, 0.1667, 0.1108], ["Ga", 0.5, 0.5, 0.1108], ["Ga", 0.6667, 0.8333, 0.1108], ["Ga", 0.5, 0.0, 0.1108], ["Ga", 0.6667, 0.3333, 0.1108], ["Ga", 0.8333, 0.6667, 0.1108], ["Ga", 0.8333, 0.1667, 0.1108], ["N", 0.1667, 0.6667, 0.1244], ["N", 0.3333, 1.0, 0.1244], ["N", 0.1667, 0.1667, 0.1244], ["N", 0.3333, 0.5, 0.1244], ["N", 0.5, 0.8333, 0.1244], ["N", 0.5, 0.3333, 0.1244], ["N", 0.6667, 0.6667, 0.1244], ["N", 0.8333, 1.0, 0.1244], ["N", 0.6667, 0.1667, 0.1244], ["N", 0.8333, 0.5, 0.1244], ["N", 0.0, 0.8333, 0.1244], ["N", 1.0, 0.3333, 0.1244], ["Ga", 0.1667, 0.6667, 0.1662], ["Ga", 0.3333, 1.0, 0.1662], ["Ga", 0.1667, 0.1667, 0.1662], ["Ga", 0.3333, 0.5, 0.1662], ["Ga", 0.5, 0.8333, 0.1662], ["Ga", 0.5, 0.3333, 0.1662], ["Ga", 0.6667, 0.6667, 0.1662], ["Ga", 0.8333, 1.0, 0.1662], ["Ga", 0.6667, 0.1667, 0.1662], ["Ga", 0.8333, 0.5, 0.1662], ["Ga", 0.0, 0.8333, 0.1662], ["Ga", 1.0, 0.3333, 0.1662], ["N", 0.0, 0.5, 0.1798], ["N", 0.1667, 0.8333, 0.1798], ["N", 0.0, 0.0, 0.1798], ["N", 0.1667, 0.3333, 0.1798], ["N", 0.3333, 0.6667, 0.1798], ["N", 0.3333, 0.1667, 0.1798], ["N", 0.5, 0.5, 0.1798], ["N", 0.6667, 0.8333, 0.1798], ["N", 0.5, 0.0, 0.1798], ["N", 0.6667, 0.3333, 0.1798], ["N", 0.8333, 0.6667, 0.1798], ["N", 0.8333, 0.1667, 0.1798], ["Ga", 0.0, 0.5, 0.2216], ["Ga", 0.1667, 0.8333, 0.2216], ["Ga", 0.0, 0.0, 0.2216], ["Ga", 0.1667, 0.3333, 0.2216], ["Ga", 0.3333, 0.6667, 0.2216], ["Ga", 0.3333, 0.1667, 0.2216], ["Ga", 0.5, 0.5, 0.2216], ["Ga", 0.6667, 0.8333, 0.2216], ["Ga", 0.5, 0.0, 0.2216], ["Ga", 0.6667, 0.3333, 0.2216], ["Ga", 0.8333, 0.6667, 0.2216], ["Ga", 0.8333, 0.1667, 0.2216], ["N", 0.1667, 0.6667, 0.2352], ["N", 0.3333, 1.0, 0.2352], ["N", 0.1667, 0.1667, 0.2352], ["N", 0.3333, 0.5, 0.2352], ["N", 0.5, 0.8333, 0.2352], ["N", 0.5, 0.3333, 0.2352], ["N", 0.6667, 0.6667, 0.2352], ["N", 0.8333, 1.0, 0.2352], ["N", 0.6667, 0.1667, 0.2352], ["N", 0.8333, 0.5, 0.2352], ["N", 0.0, 0.8333, 0.2352], ["N", 1.0, 0.3333, 0.2352], ["H", 0.3333, 1.0, 0.257], ["H", 0.1667, 0.1667, 0.257], ["H", 0.3333, 0.5, 0.257], ["H", 0.5, 0.8333, 0.257], ["H", 0.6667, 0.6667, 0.257], ["H", 0.6667, 0.1667, 0.257], ["H", 0.8333, 0.5, 0.257], ["H", 0.0, 0.8333, 0.257], ["H", 1.0, 0.3333, 0.257], ["Ga", 0.0148, 0.6657, 0.943], ["Ga", 0.7985, 0.3701, 0.8881], ["O", 0.638, 0.1139, 0.6952], ["O", 0.7817, 0.5056, 0.8233], ["O", 0.6745, 0.3089, 0.963], ["O", 0.8735, 0.7669, 0.8023], ["O", 0.3049, 0.0159, 0.8697], ["O", 0.5204, 0.9744, 0.8214], ["O", 0.1684, 0.8551, 0.792], ["O", 0.7017, 0.4567, 0.9035], ["Ga", 0.2801, 0.987, 0.9435], ["Ga", 0.9951, 0.3249, 0.9342], ["O", 0.7985, 0.0285, 0.8007], ["Ga", 0.1814, 0.8207, 0.8822], ["Sr", 0.8044, 0.5029, 0.7666], ["O", 0.9924, 0.0006, 0.7099], ["Ga", 0.4566, 0.861, 0.9406], ["O", 0.3758, 0.6923, 0.9586], ["O", 0.9421, 0.2577, 0.689], ["O", 0.6325, 0.757, 0.806], ["O", 0.3196, 0.6859, 0.6375], ["Ga", 0.151, 0.4641, 0.8107], ["O", 0.3394, 0.8975, 0.918], ["O", 0.3904, 0.3386, 0.8929], ["O", 0.8697, 0.4631, 0.7074], ["O", 0.6981, 0.3163, 0.6376], ["O", 0.4321, 0.1749, 0.7941], ["Ga", 0.5746, 0.168, 0.6603], ["O", 0.8199, 0.2818, 0.9183], ["O", 0.6879, 0.8212, 0.9611], ["O", 0.0089, 0.502, 0.9585], ["Ga", 0.0662, 0.3916, 0.6634], ["O", 0.1322, 0.7633, 0.6886], ["O", 0.5243, 0.9693, 0.76], ["Sr", 0.5126, 0.9885, 0.8747], ["O", 0.4862, 0.0092, 0.6403], ["O", 0.1318, 0.4419, 0.9087], ["Ga", 0.6408, 0.9077, 0.8231], ["O", 0.1536, 0.8242, 0.6352], ["O", 0.1918, 0.0557, 0.9169], ["O", 0.9744, 0.9972, 0.9624], ["O", 0.1546, 0.4105, 0.8472], ["Ga", 0.6778, 0.312, 0.8309], ["O", 0.0317, 0.5494, 0.8052], ["O", 0.5822, 0.6249, 0.9069], ["O", 0.9867, 0.9879, 0.6394], ["O", 0.3229, 0.1795, 0.6361], ["Ga", 0.3004, 0.3661, 0.7206], ["O", 0.7275, 0.2321, 0.86], ["O", 0.7488, 0.8337, 0.749], ["Ga", 0.8244, 0.8318, 0.6502], ["O", 0.9605, 0.4895, 0.8683], ["O", 0.8279, 0.6792, 0.6354], ["O", 0.3701, 0.0461, 0.7192], ["Ga", 0.8349, 0.1887, 0.7809], ["O", 0.4912, 0.0134, 0.9645], ["Sr", 0.35, 0.495, 0.9286], ["Sr", 0.4973, 0.7084, 0.6689], ["O", 0.748, 0.7476, 0.6858], ["Ga", 0.6639, 0.1524, 0.9421], ["Ga", 0.6955, 0.7727, 0.8814], ["Ga", 0.9811, 0.1585, 0.7158], ["O", 0.0201, 0.2938, 0.7934], ["O", 0.927, 0.7222, 0.7337], ["Ga", 0.327, 0.3315, 0.6521], ["O", 0.4185, 0.3199, 0.7399], ["O", 0.296, 0.1415, 0.9638], ["O", 0.5221, 0.2799, 0.6815], ["Ga", 0.8448, 0.8227, 0.7186], ["Sr", 0.1804, 0.0005, 0.6693], ["O", 0.8167, 0.8522, 0.912], ["Ga", 0.7892, 0.2689, 0.7143], ["Sr", 0.7227, 0.5038, 0.6692], ["O", 0.3683, 0.5496, 0.7259], ["O", 0.5398, 0.3272, 0.8496], ["O", 0.6619, 0.628, 0.8557], ["Sr", 0.5049, 0.7189, 0.7623], ["O", 0.2668, 0.7158, 0.8719], ["O", 0.8444, 0.6576, 0.9583], ["Ga", 0.5239, 0.0764, 0.7892], ["Ga", 0.5919, 0.3681, 0.9368], ["O", 0.7117, 0.2417, 0.7961], ["O", 0.0319, 0.0244, 0.7755], ["Ga", 0.1776, 0.6986, 0.7843], ["Ga", 0.2686, 0.6393, 0.7175], ["Ga", 0.4976, 0.9837, 0.7211], ["O", 0.0179, 0.5035, 0.6404], ["O", 0.5997, 0.5082, 0.7855], ["Ga", 0.0527, 0.8836, 0.8192], ["O", 0.1794, 0.5508, 0.6849], ["O", 0.8162, 0.1446, 0.9623], ["Ga", 0.7164, 0.6953, 0.9381], ["O", 0.0543, 0.7717, 0.8487], ["O", 0.4844, 0.4948, 0.6409], ["Ga", 0.447, 0.3379, 0.779], ["O", 0.694, 0.9151, 0.8612], ["O", 0.6316, 0.9792, 0.9228], ["O", 0.1323, 0.267, 0.7394], ["O", 0.8507, 0.1802, 0.7416], ["Ga", 0.841, 0.8983, 0.7828], ["O", 0.0384, 0.72, 0.9072], ["O", 0.6768, 0.8461, 0.6364], ["O", 0.5109, 0.1892, 0.9193], ["Ga", 0.817, 0.991, 0.9381], ["Ga", 0.3575, 0.157, 0.8965], ["Ga", 0.012, 0.6389, 0.7136], ["Ga", 0.4997, 0.2359, 0.7189], ["Ga", 0.9603, 0.5913, 0.8375], ["O", 0.2872, 0.6206, 0.792], ["Ga", 0.6928, 0.6276, 0.8164], ["O", 0.0573, 0.0334, 0.8362], ["O", 0.434, 0.803, 0.7111], ["Sr", 0.1559, 0.9443, 0.7456], ["Ga", 0.1173, 0.2132, 0.7773], ["Sr", 0.2985, 0.2003, 0.8362], ["Sr", 0.9456, 0.1413, 0.8625], ["Ga", 0.1676, 0.6874, 0.6547], ["O", 0.1473, 0.3093, 0.9587], ["O", 0.2532, 0.2747, 0.6874], ["O", 0.1652, 0.3404, 0.6384], ["O", 0.2861, 0.3259, 0.7942], ["Ga", 0.1472, 0.5288, 0.8751], ["O", 0.1465, 0.6579, 0.7435], ["O", 0.1556, 0.8241, 0.9635], ["O", 0.6585, 0.2854, 0.7395], ["Ga", 0.5707, 0.463, 0.8778], ["O", 0.5472, 0.4886, 0.9574], ["O", 0.9757, 0.1478, 0.9181], ["Ga", 0.1174, 0.1347, 0.9414]]}, "structure_after_r2scan": {"lattice_angstrom": [[9.567, 5.524, 0.0], [-9.567, 5.524, 0.0], [0.0, 0.0, 46.888]], "sites_fractional": [["Ga", 0.0001, 0.5036, 0.6003], ["Ga", 0.1651, 0.835, 0.5971], ["Ga", 0.0026, 0.0022, 0.5997], ["Ga", 0.1661, 0.3365, 0.5985], ["Ga", 0.3307, 0.671, 0.5989], ["Ga", 0.3339, 0.1692, 0.5978], ["Ga", 0.5014, 0.5041, 0.6002], ["Ga", 0.6638, 0.8355, 0.5977], ["Ga", 0.4947, 0.0004, 0.6013], ["Ga", 0.67, 0.3339, 0.5994], ["Ga", 0.835, 0.6714, 0.5969], ["Ga", 0.8301, 0.1657, 0.5915], ["N", 0.163, 0.6653, 0.5841], ["N", 0.3336, 0.0032, 0.5845], ["N", 0.165, 0.1699, 0.5849], ["N", 0.3336, 0.5031, 0.5855], ["N", 0.4984, 0.8378, 0.5851], ["N", 0.5043, 0.338, 0.5856], ["N", 0.6639, 0.6679, 0.5844], ["N", 0.8351, 0.0014, 0.5844], ["N", 0.6629, 0.1647, 0.5845], ["N", 0.835, 0.5017, 0.5853], ["N", 0.0003, 0.8382, 0.5835], ["N", 0.9982, 0.3356, 0.5856], ["Ga", 0.1663, 0.6665, 0.5432], ["Ga", 0.3337, 0.0004, 0.5433], ["Ga", 0.1662, 0.1666, 0.5434], ["Ga", 0.3344, 0.5012, 0.5438], ["Ga", 0.4993, 0.8343, 0.5437], ["Ga", 0.5008, 0.3346, 0.5438], ["Ga", 0.6656, 0.666, 0.5432], ["Ga", 0.834, 0.9984, 0.5425], ["Ga", 0.6636, 0.1658, 0.5427], ["Ga", 0.8339, 0.5003, 0.5436], ["Ga", 0.0004, 0.8342, 0.5428], ["Ga", 0.0017, 0.3358, 0.5428], ["N", 0.0, 0.5, 0.5294], ["N", 0.1667, 0.8333, 0.5294], ["N", 0.0, 0.0, 0.5294], ["N", 0.1667, 0.3333, 0.5294], ["N", 0.3333, 0.6667, 0.5294], ["N", 0.3333, 0.1667, 0.5294], ["N", 0.5, 0.5, 0.5294], ["N", 0.6667, 0.8333, 0.5294], ["N", 0.5, 0.0, 0.5294], ["N", 0.6667, 0.3333, 0.5294], ["N", 0.8333, 0.6667, 0.5294], ["N", 0.8333, 0.1667, 0.5294], ["Ga", 0.0, 0.5, 0.4876], ["Ga", 0.1667, 0.8333, 0.4876], ["Ga", 0.0, 0.0, 0.4876], ["Ga", 0.1667, 0.3333, 0.4876], ["Ga", 0.3333, 0.6667, 0.4876], ["Ga", 0.3333, 0.1667, 0.4876], ["Ga", 0.5, 0.5, 0.4876], ["Ga", 0.6667, 0.8333, 0.4876], ["Ga", 0.5, 0.0, 0.4876], ["Ga", 0.6667, 0.3333, 0.4876], ["Ga", 0.8333, 0.6667, 0.4876], ["Ga", 0.8333, 0.1667, 0.4876], ["N", 0.1667, 0.6667, 0.474], ["N", 0.3333, 1.0, 0.474], ["N", 0.1667, 0.1667, 0.474], ["N", 0.3333, 0.5, 0.474], ["N", 0.5, 0.8333, 0.474], ["N", 0.5, 0.3333, 0.474], ["N", 0.6667, 0.6667, 0.474], ["N", 0.8333, 1.0, 0.474], ["N", 0.6667, 0.1667, 0.474], ["N", 0.8333, 0.5, 0.474], ["N", 0.0, 0.8333, 0.474], ["N", 1.0, 0.3333, 0.474], ["Ga", 0.1667, 0.6667, 0.4322], ["Ga", 0.3333, 1.0, 0.4322], ["Ga", 0.1667, 0.1667, 0.4322], ["Ga", 0.3333, 0.5, 0.4322], ["Ga", 0.5, 0.8333, 0.4322], ["Ga", 0.5, 0.3333, 0.4322], ["Ga", 0.6667, 0.6667, 0.4322], ["Ga", 0.8333, 1.0, 0.4322], ["Ga", 0.6667, 0.1667, 0.4322], ["Ga", 0.8333, 0.5, 0.4322], ["Ga", 0.0, 0.8333, 0.4322], ["Ga", 1.0, 0.3333, 0.4322], ["N", 0.0, 0.5, 0.4186], ["N", 0.1667, 0.8333, 0.4186], ["N", 0.0, 0.0, 0.4186], ["N", 0.1667, 0.3333, 0.4186], ["N", 0.3333, 0.6667, 0.4186], ["N", 0.3333, 0.1667, 0.4186], ["N", 0.5, 0.5, 0.4186], ["N", 0.6667, 0.8333, 0.4186], ["N", 0.5, 0.0, 0.4186], ["N", 0.6667, 0.3333, 0.4186], ["N", 0.8333, 0.6667, 0.4186], ["N", 0.8333, 0.1667, 0.4186], ["Ga", 0.0, 0.5, 0.3768], ["Ga", 0.1667, 0.8333, 0.3768], ["Ga", 0.0, 0.0, 0.3768], ["Ga", 0.1667, 0.3333, 0.3768], ["Ga", 0.3333, 0.6667, 0.3768], ["Ga", 0.3333, 0.1667, 0.3768], ["Ga", 0.5, 0.5, 0.3768], ["Ga", 0.6667, 0.8333, 0.3768], ["Ga", 0.5, 0.0, 0.3768], ["Ga", 0.6667, 0.3333, 0.3768], ["Ga", 0.8333, 0.6667, 0.3768], ["Ga", 0.8333, 0.1667, 0.3768], ["N", 0.1667, 0.6667, 0.3632], ["N", 0.3333, 1.0, 0.3632], ["N", 0.1667, 0.1667, 0.3632], ["N", 0.3333, 0.5, 0.3632], ["N", 0.5, 0.8333, 0.3632], ["N", 0.5, 0.3333, 0.3632], ["N", 0.6667, 0.6667, 0.3632], ["N", 0.8333, 1.0, 0.3632], ["N", 0.6667, 0.1667, 0.3632], ["N", 0.8333, 0.5, 0.3632], ["N", 0.0, 0.8333, 0.3632], ["N", 1.0, 0.3333, 0.3632], ["H", 0.3333, 1.0, 0.3414], ["H", 0.1667, 0.1667, 0.3414], ["H", 0.3333, 0.5, 0.3414], ["H", 0.5, 0.8333, 0.3414], ["H", 0.6667, 0.6667, 0.3414], ["H", 0.6667, 0.1667, 0.3414], ["H", 0.8333, 0.5, 0.3414], ["H", 0.0, 0.8333, 0.3414], ["H", 1.0, 0.3333, 0.3414], ["Ga", 0.0019, 0.4981, 0.9981], ["Ga", 0.1659, 0.8308, 0.0025], ["Ga", 0.9969, 0.9975, 0.0008], ["Ga", 0.1649, 0.329, 0.9987], ["Ga", 0.3397, 0.6712, 0.9975], ["Ga", 0.3296, 0.1623, 0.0018], ["Ga", 0.5074, 0.4949, 0.9976], ["Ga", 0.6691, 0.8306, 0.0001], ["Ga", 0.5013, 0.0018, 0.0033], ["Ga", 0.6699, 0.3305, 0.0018], ["Ga", 0.8356, 0.6652, 0.9986], ["Ga", 0.8326, 0.162, 0.0014], ["N", 0.1701, 0.6633, 0.013], ["N", 0.3318, 0.9974, 0.0153], ["N", 0.1638, 0.1658, 0.0144], ["N", 0.3379, 0.4991, 0.0101], ["N", 0.5034, 0.833, 0.0137], ["N", 0.5004, 0.3297, 0.0135], ["N", 0.6679, 0.662, 0.0128], ["N", 0.8313, 0.9965, 0.0149], ["N", 0.6696, 0.1662, 0.0155], ["N", 0.8372, 0.5008, 0.0132], ["N", 0.9977, 0.8309, 0.014], ["N", 0.001, 0.3326, 0.0128], ["Ga", 0.1673, 0.6655, 0.0549], ["Ga", 0.3329, 0.9998, 0.0563], ["Ga", 0.1657, 0.1668, 0.0556], ["Ga", 0.3343, 0.5, 0.0538], ["Ga", 0.5004, 0.8326, 0.0553], ["Ga", 0.5, 0.3334, 0.0553], ["Ga", 0.667, 0.6658, 0.0548], ["Ga", 0.8329, 0.9994, 0.0558], ["Ga", 0.6675, 0.1669, 0.0563], ["Ga", 0.8347, 0.501, 0.055], ["Ga", 0.9989, 0.8329, 0.0555], ["Ga", 0.0004, 0.3338, 0.0548], ["N", 0.0, 0.5, 0.069], ["N", 0.1667, 0.8333, 0.069], ["N", 0.0, 0.0, 0.069], ["N", 0.1667, 0.3333, 0.069], ["N", 0.3333, 0.6667, 0.069], ["N", 0.3333, 0.1667, 0.069], ["N", 0.5, 0.5, 0.069], ["N", 0.6667, 0.8333, 0.069], ["N", 0.5, 0.0, 0.069], ["N", 0.6667, 0.3333, 0.069], ["N", 0.8333, 0.6667, 0.069], ["N", 0.8333, 0.1667, 0.069], ["Ga", 0.0, 0.5, 0.1108], ["Ga", 0.1667, 0.8333, 0.1108], ["Ga", 0.0, 0.0, 0.1108], ["Ga", 0.1667, 0.3333, 0.1108], ["Ga", 0.3333, 0.6667, 0.1108], ["Ga", 0.3333, 0.1667, 0.1108], ["Ga", 0.5, 0.5, 0.1108], ["Ga", 0.6667, 0.8333, 0.1108], ["Ga", 0.5, 0.0, 0.1108], ["Ga", 0.6667, 0.3333, 0.1108], ["Ga", 0.8333, 0.6667, 0.1108], ["Ga", 0.8333, 0.1667, 0.1108], ["N", 0.1667, 0.6667, 0.1244], ["N", 0.3333, 1.0, 0.1244], ["N", 0.1667, 0.1667, 0.1244], ["N", 0.3333, 0.5, 0.1244], ["N", 0.5, 0.8333, 0.1244], ["N", 0.5, 0.3333, 0.1244], ["N", 0.6667, 0.6667, 0.1244], ["N", 0.8333, 1.0, 0.1244], ["N", 0.6667, 0.1667, 0.1244], ["N", 0.8333, 0.5, 0.1244], ["N", 0.0, 0.8333, 0.1244], ["N", 1.0, 0.3333, 0.1244], ["Ga", 0.1667, 0.6667, 0.1662], ["Ga", 0.3333, 1.0, 0.1662], ["Ga", 0.1667, 0.1667, 0.1662], ["Ga", 0.3333, 0.5, 0.1662], ["Ga", 0.5, 0.8333, 0.1662], ["Ga", 0.5, 0.3333, 0.1662], ["Ga", 0.6667, 0.6667, 0.1662], ["Ga", 0.8333, 1.0, 0.1662], ["Ga", 0.6667, 0.1667, 0.1662], ["Ga", 0.8333, 0.5, 0.1662], ["Ga", 0.0, 0.8333, 0.1662], ["Ga", 1.0, 0.3333, 0.1662], ["N", 0.0, 0.5, 0.1798], ["N", 0.1667, 0.8333, 0.1798], ["N", 0.0, 0.0, 0.1798], ["N", 0.1667, 0.3333, 0.1798], ["N", 0.3333, 0.6667, 0.1798], ["N", 0.3333, 0.1667, 0.1798], ["N", 0.5, 0.5, 0.1798], ["N", 0.6667, 0.8333, 0.1798], ["N", 0.5, 0.0, 0.1798], ["N", 0.6667, 0.3333, 0.1798], ["N", 0.8333, 0.6667, 0.1798], ["N", 0.8333, 0.1667, 0.1798], ["Ga", 0.0, 0.5, 0.2216], ["Ga", 0.1667, 0.8333, 0.2216], ["Ga", 0.0, 0.0, 0.2216], ["Ga", 0.1667, 0.3333, 0.2216], ["Ga", 0.3333, 0.6667, 0.2216], ["Ga", 0.3333, 0.1667, 0.2216], ["Ga", 0.5, 0.5, 0.2216], ["Ga", 0.6667, 0.8333, 0.2216], ["Ga", 0.5, 0.0, 0.2216], ["Ga", 0.6667, 0.3333, 0.2216], ["Ga", 0.8333, 0.6667, 0.2216], ["Ga", 0.8333, 0.1667, 0.2216], ["N", 0.1667, 0.6667, 0.2352], ["N", 0.3333, 1.0, 0.2352], ["N", 0.1667, 0.1667, 0.2352], ["N", 0.3333, 0.5, 0.2352], ["N", 0.5, 0.8333, 0.2352], ["N", 0.5, 0.3333, 0.2352], ["N", 0.6667, 0.6667, 0.2352], ["N", 0.8333, 1.0, 0.2352], ["N", 0.6667, 0.1667, 0.2352], ["N", 0.8333, 0.5, 0.2352], ["N", 0.0, 0.8333, 0.2352], ["N", 1.0, 0.3333, 0.2352], ["H", 0.3333, 1.0, 0.257], ["H", 0.1667, 0.1667, 0.257], ["H", 0.3333, 0.5, 0.257], ["H", 0.5, 0.8333, 0.257], ["H", 0.6667, 0.6667, 0.257], ["H", 0.6667, 0.1667, 0.257], ["H", 0.8333, 0.5, 0.257], ["H", 0.0, 0.8333, 0.257], ["H", 1.0, 0.3333, 0.257], ["Ga", 0.0138, 0.6683, 0.9427], ["Ga", 0.8018, 0.3794, 0.8881], ["O", 0.6429, 0.1226, 0.6951], ["O", 0.7893, 0.5189, 0.8228], ["O", 0.6771, 0.3141, 0.9629], ["O", 0.8809, 0.7814, 0.8026], ["O", 0.3106, 0.026, 0.8695], ["O", 0.527, 0.9867, 0.8211], ["O", 0.1763, 0.87, 0.7922], ["O", 0.7049, 0.4654, 0.9036], ["Ga", 0.2742, 0.988, 0.943], ["Ga", 0.9947, 0.3277, 0.934], ["O", 0.805, 0.0409, 0.8013], ["Ga", 0.1874, 0.8295, 0.8823], ["Sr", 0.8097, 0.5102, 0.7666], ["O", 0.9984, 0.0115, 0.7101], ["Ga", 0.4581, 0.8671, 0.9404], ["O", 0.3756, 0.6978, 0.9582], ["O", 0.9461, 0.2659, 0.6894], ["O", 0.6377, 0.7683, 0.8059], ["O", 0.3245, 0.6901, 0.6373], ["Ga", 0.1579, 0.4787, 0.8107], ["O", 0.341, 0.9046, 0.9177], ["O", 0.3922, 0.3452, 0.8921], ["O", 0.8764, 0.4719, 0.7093], ["O", 0.7027, 0.3229, 0.6374], ["O", 0.4373, 0.1873, 0.7941], ["Ga", 0.5783, 0.1761, 0.6602], ["O", 0.8207, 0.2874, 0.918], ["O", 0.6879, 0.8249, 0.9609], ["O", 0.0089, 0.5052, 0.9582], ["Ga", 0.0728, 0.3968, 0.6638], ["O", 0.1334, 0.7651, 0.6883], ["O", 0.5215, 0.9798, 0.7595], ["Sr", 0.5217, 0.004, 0.8745], ["O", 0.4917, 0.0178, 0.64], ["O", 0.1305, 0.4438, 0.9082], ["Ga", 0.6458, 0.9181, 0.8232], ["O", 0.1584, 0.8276, 0.6352], ["O", 0.1917, 0.0619, 0.9163], ["O", 0.9751, 0.0017, 0.9621], ["O", 0.1591, 0.4213, 0.847], ["Ga", 0.6858, 0.326, 0.8308], ["O", 0.0392, 0.5638, 0.8052], ["O", 0.5826, 0.6311, 0.9065], ["O", 0.9896, 0.9896, 0.6391], ["O", 0.3257, 0.1833, 0.6363], ["Ga", 0.3052, 0.3789, 0.7212], ["O", 0.7323, 0.243, 0.8598], ["O", 0.7562, 0.8489, 0.7492], ["Ga", 0.8272, 0.835, 0.6503], ["O", 0.963, 0.4982, 0.8681], ["O", 0.8307, 0.6827, 0.6352], ["O", 0.3709, 0.0554, 0.7174], ["Ga", 0.8414, 0.2007, 0.7814], ["O", 0.4958, 0.0186, 0.9644], ["Sr", 0.3501, 0.501, 0.9283], ["Sr", 0.5002, 0.7108, 0.6692], ["O", 0.7557, 0.7546, 0.6863], ["Ga", 0.666, 0.1579, 0.9421], ["Ga", 0.6982, 0.7815, 0.8813], ["Ga", 0.9857, 0.1685, 0.7165], ["O", 0.0262, 0.3076, 0.7936], ["O", 0.9343, 0.735, 0.7344], ["Ga", 0.3324, 0.3365, 0.6524], ["O", 0.4216, 0.3291, 0.7401], ["O", 0.295, 0.1424, 0.9636], ["O", 0.5281, 0.2906, 0.6811], ["Ga", 0.851, 0.8338, 0.719], ["Sr", 0.1827, 0.0033, 0.6693], ["O", 0.8182, 0.8567, 0.9122], ["Ga", 0.792, 0.2763, 0.7149], ["Sr", 0.7342, 0.5117, 0.6696], ["O", 0.3754, 0.5626, 0.7266], ["O", 0.548, 0.3412, 0.8493], ["O", 0.6658, 0.6384, 0.8555], ["Sr", 0.5115, 0.7374, 0.7622], ["O", 0.2693, 0.7227, 0.8714], ["O", 0.8438, 0.6602, 0.9579], ["Ga", 0.5293, 0.0893, 0.7891], ["Ga", 0.5962, 0.3749, 0.9369], ["O", 0.718, 0.2544, 0.796], ["O", 0.038, 0.0389, 0.7754], ["Ga", 0.1855, 0.7135, 0.7846], ["Ga", 0.2736, 0.6497, 0.7175], ["Ga", 0.4993, 0.994, 0.7204], ["O", 0.0226, 0.5066, 0.6405], ["O", 0.6075, 0.5199, 0.7853], ["Ga", 0.0603, 0.8966, 0.8196], ["O", 0.1892, 0.5567, 0.6848], ["O", 0.8183, 0.1496, 0.962], ["Ga", 0.7163, 0.6997, 0.938], ["O", 0.0608, 0.7839, 0.849], ["O", 0.4877, 0.4994, 0.6405], ["Ga", 0.4536, 0.3507, 0.7791], ["O", 0.699, 0.9253, 0.8613], ["O", 0.6334, 0.9844, 0.9224], ["O", 0.1369, 0.2798, 0.7398], ["O", 0.854, 0.1888, 0.7421], ["Ga", 0.8485, 0.912, 0.7831], ["O", 0.0429, 0.7259, 0.907], ["O", 0.6786, 0.847, 0.6363], ["O", 0.515, 0.1979, 0.9189], ["Ga", 0.8176, 0.995, 0.938], ["Ga", 0.3601, 0.1645, 0.8968], ["Ga", 0.0174, 0.6493, 0.7148], ["Ga", 0.5008, 0.2456, 0.7186], ["Ga", 0.9665, 0.6038, 0.8376], ["O", 0.2949, 0.6352, 0.7922], ["Ga", 0.6994, 0.6398, 0.8162], ["O", 0.0656, 0.0481, 0.8357], ["O", 0.4375, 0.814, 0.7104], ["Sr", 0.1628, 0.9596, 0.746], ["Ga", 0.1239, 0.2274, 0.7777], ["Sr", 0.3058, 0.2156, 0.8367], ["Sr", 0.9518, 0.1545, 0.8615], ["Ga", 0.172, 0.6904, 0.6547], ["O", 0.1484, 0.3134, 0.9584], ["O", 0.2598, 0.2884, 0.6879], ["O", 0.1687, 0.3433, 0.6385], ["O", 0.293, 0.3393, 0.7943], ["Ga", 0.1486, 0.5363, 0.8752], ["O", 0.1545, 0.6711, 0.7438], ["O", 0.1539, 0.8259, 0.9633], ["O", 0.6587, 0.2924, 0.7394], ["Ga", 0.5747, 0.4734, 0.8779], ["O", 0.5467, 0.4919, 0.9571], ["O", 0.9757, 0.1519, 0.9178], ["Ga", 0.1169, 0.1391, 0.941]]}, "definitions": "The barrier for holes is the channel's valence edge less the insulator's, and that for electrons is the insulator's conduction edge less the channel's. By our own rule, the glass's valence edge passes over one filled level for every 20 anions, which in oxides usually puts it 0.2 to 0.7 eV under the highest, and with nitrogen can put it further. Its conduction edge passes over up to as many empty levels that are spread over fewer than ten atoms.", "run_times": ["r²SCAN and HSE06 on the channel's crystal (4 atoms): 11 s on 16 vCPUs (Intel Xeon).", "melt, quench and vibrations of the glass with PET-MAD, 6 runs (120 atoms): 3,420 to 3,560 s each on 4 vCPUs (AMD EPYC).", "r²SCAN relaxation of the glass in the DFT code, 6 runs (120 atoms): 211 to 1,237 s each on 16 vCPUs (AMD EPYC).", "levels of the glass in the DFT code, once with HSE06 and twice with dielectric-dependent PBE0, 6 runs (120 atoms): 498 to 1,607 s each on 16 vCPUs (AMD EPYC, Intel Xeon).", "melt and quench of the insulator on the channel with PET-MAD, 10 runs (297 atoms): 1,267 to 2,185 s each on 16 vCPUs (AMD EPYC).", "r²SCAN relaxation of the stack in the DFT code, 10 runs (387 atoms): 347 to 1,345 s each on 16 vCPUs (AMD EPYC, Intel Xeon)."]}